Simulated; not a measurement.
{"material": "amorphous HfZnO₃ on GaN", "family": "amorphous insulators on GaN and silicon carbide", "design": {"channel": "GaN", "host": "Zn", "guest": "Hf", "share": 0.5, "nitrogen": 0}, "what": "one cell of amorphous HfZnO₃", "formula": "Hf23Zn23O69", "method": "Quenched from the melt with the learned potential PET-MAD, which also gave the vibrations, and relaxed with its cell in r²SCAN (our DFT code). The gap with vibrations is from one snapshot, so its difference from the gap at rest is noisy. A gap is at Γ. It passes over one filled level for every 20 anions, and up to as many empty ones that are spread over fewer than ten atoms. The optical permittivity is from r²SCAN in VASP.", "check_against_measurements": {"summary": "Barriers for holes were compared with 18 photoemission values from three groups, mostly of simple oxides on GaN. A change of insulator within one group's values was 0.63 eV off, against 1.03 eV for predicting no change, but among the metal oxides alone it was hardly better than predicting no change. Barriers for electrons failed the same check (1.6 eV off, no better than no change), and oxynitrides, the interface's own dipole and the other properties are unchecked.", "properties": {"barrier for holes": {"bar": "missed, with an error in a change of 0.63 eV, where 0.5 was allowed and predicting no change gives 1.03", "least_change_taken_as_resolved": "0.65 eV"}}, "failed": {"barrier for electrons": "an error in a change of 1.63 eV, against a bar of 0.50 and 1.60 for predicting no change"}}, "known_limit": "Against 12 measured cases on GaN and SiC, ten of this method's conduction edges were within about 0.8 eV, as often high as low. MgO's was about 3 eV too low, and that of an oxide of Al and Ti 1.5 eV too high. So a change in the barrier for electrons between insulators was no better than predicting none.", "caveats": ["By our own rule, a cell is partly crystallised if its cations' strongest Bragg peak is over half a perfect crystal's. Glassy ones have 0.15 to 0.4 of it, and some lie between.", "The hybrid's gaps of these glasses can miss those of real films by about 2 eV either way. Silica's is 9.9 eV against a measured 8.9 (Afanas'ev and Stesmans, 2000), and MgO's barriers on GaN are 2.3 eV for holes and 0.1 for electrons, against a measured 1.2 and 2.8 (Supardan and colleagues, 2019)."], "quench_ps": 15.0, "partly_crystallised": false, "density_g_cm3": 7.662, "optical_permittivity_zz": 3.982, "gap_ev": {"r2scan": 3.252, "hse06": 4.404, "dielectric_dependent_pbe0": 5.154, "dielectric_dependent_pbe0_with_vibrations": 4.992}, "cations": {"Hf": {"anions_around": 6.261, "median_bond_angstrom": 2.107}, "Zn": {"anions_around": 3.957, "median_bond_angstrom": 1.983}}, "largest_force_left_ev_angstrom": 0.043, "structure_from_learned_potential": {"lattice_angstrom": [[11.331, 0.0, 0.0], [0.0, 11.331, 0.0], [0.0, 0.0, 11.331]], "sites_fractional": [["O", 0.4045, 0.076, 0.183], ["O", 0.0459, 0.5912, 0.5091], ["O", 0.3567, 0.6584, 0.1451], ["O", 0.7516, 0.2657, 0.9746], ["Hf", 0.1978, 0.0382, 0.6239], ["O", 0.4703, 0.3541, 0.3222], ["O", 0.8349, 0.6102, 0.6162], ["Hf", 0.3708, 0.755, 0.3028], ["Zn", 0.8297, 0.8412, 0.2117], ["Hf", 0.9294, 0.071, 0.7648], ["O", 0.8885, 0.1456, 0.1733], ["Hf", 0.4722, 0.0509, 0.8597], ["Zn", 0.3557, 0.5194, 0.4904], ["O", 0.4941, 0.2265, 0.8285], ["Hf", 0.9282, 0.2114, 0.5099], ["O", 0.077, 0.3985, 0.2089], ["Hf", 0.9799, 0.5125, 0.6816], ["Zn", 0.3993, 0.2946, 0.9614], ["Hf", 0.2487, 0.5772, 0.7384], ["Hf", 0.1346, 0.7565, 0.5023], ["O", 0.8369, 0.4182, 0.752], ["O", 0.2254, 0.4115, 0.4549], ["O", 0.7251, 0.9725, 0.1871], ["O", 0.3189, 0.1232, 0.9492], ["Zn", 0.0097, 0.9441, 0.0211], ["Zn", 0.6163, 0.7055, 0.1177], ["O", 0.2329, 0.5997, 0.9226], ["O", 0.966, 0.3841, 0.5429], ["O", 0.441, 0.5885, 0.3578], ["O", 0.1074, 0.0872, 0.0274], ["O", 0.3802, 0.7121, 0.7927], ["Hf", 0.2642, 0.0058, 0.0851], ["O", 0.3096, 0.1046, 0.4953], ["Zn", 0.2847, 0.0271, 0.3476], ["Zn", 0.4933, 0.3629, 0.7247], ["O", 0.2435, 0.3511, 0.915], ["Zn", 0.4637, 0.1433, 0.5124], ["Zn", 0.5263, 0.958, 0.131], ["O", 0.4316, 0.8352, 0.4586], ["O", 0.9287, 0.5496, 0.3199], ["O", 0.5341, 0.8151, 0.2294], ["O", 0.5582, 0.2628, 0.5906], ["O", 0.6179, 0.0169, 0.7553], ["O", 0.5621, 0.778, 0.6641], ["Hf", 0.1449, 0.4546, 0.0411], ["Zn", 0.6325, 0.5694, 0.3468], ["O", 0.5682, 0.1426, 0.3801], ["O", 0.0836, 0.668, 0.7265], ["O", 0.5928, 0.5437, 0.1627], ["O", 0.2901, 0.8933, 0.2328], ["Zn", 0.2363, 0.3313, 0.6101], ["Zn", 0.8607, 0.932, 0.5182], ["Zn", 0.0446, 0.8393, 0.7553], ["Zn", 0.0617, 0.6633, 0.929], ["O", 0.8651, 0.0267, 0.9302], ["Zn", 0.7126, 0.492, 0.6564], ["O", 0.1945, 0.8376, 0.0343], ["O", 0.0268, 0.2566, 0.3655], ["O", 0.1418, 0.4447, 0.6998], ["O", 0.8203, 0.1603, 0.6544], ["Hf", 0.6821, 0.378, 0.1218], ["Hf", 0.3413, 0.7394, 0.9853], ["O", 0.5047, 0.3511, 0.0819], ["Hf", 0.0459, 0.2169, 0.1836], ["O", 0.7212, 0.7451, 0.8315], ["O", 0.4021, 0.9128, 0.9828], ["O", 0.995, 0.8779, 0.1927], ["O", 0.9585, 0.8007, 0.4601], ["O", 0.163, 0.0921, 0.2384], ["O", 0.1001, 0.0153, 0.7949], ["O", 0.2854, 0.4219, 0.1324], ["O", 0.2297, 0.1968, 0.7114], ["O", 0.3678, 0.4579, 0.659], ["Hf", 0.1572, 0.1983, 0.8814], ["Hf", 0.5663, 0.6691, 0.8091], ["Hf", 0.6217, 0.3296, 0.4207], ["Zn", 0.4902, 0.21, 0.2224], ["O", 0.9065, 0.0529, 0.4012], ["O", 0.7236, 0.7128, 0.3698], ["Hf", 0.8931, 0.3641, 0.9097], ["Zn", 0.9017, 0.5722, 0.1543], ["O", 0.5204, 0.697, 0.9758], ["Hf", 0.8718, 0.6504, 0.4511], ["O", 0.0637, 0.6147, 0.0993], ["Hf", 0.7383, 0.0883, 0.3286], ["O", 0.6681, 0.2049, 0.1869], ["O", 0.7905, 0.713, 0.1086], ["O", 0.1974, 0.8556, 0.6483], ["Hf", 0.4273, 0.4829, 0.2011], ["Zn", 0.6014, 0.8375, 0.3989], ["O", 0.8248, 0.4613, 0.0526], ["Hf", 0.7542, 0.1036, 0.0477], ["O", 0.2884, 0.6666, 0.5772], ["O", 0.6345, 0.4826, 0.5062], ["Zn", 0.6574, 0.159, 0.6802], ["O", 0.1542, 0.9349, 0.4497], ["O", 0.5884, 0.5019, 0.7751], ["O", 0.9875, 0.2319, 0.8188], ["O", 0.7716, 0.2353, 0.4311], ["Zn", 0.123, 0.7552, 0.185], ["O", 0.0055, 0.503, 0.8845], ["O", 0.3789, 0.9802, 0.7112], ["O", 0.7136, 0.4143, 0.2917], ["Hf", 0.3916, 0.8192, 0.6354], ["Zn", 0.0445, 0.9804, 0.3257], ["Hf", 0.063, 0.4344, 0.3884], ["O", 0.8802, 0.9088, 0.6869], ["O", 0.5937, 0.0448, 0.9967], ["O", 0.0332, 0.0993, 0.5983], ["Zn", 0.827, 0.7571, 0.952], ["O", 0.0432, 0.3043, 0.0166], ["O", 0.1971, 0.7076, 0.3436], ["O", 0.7036, 0.9574, 0.4502], ["O", 0.9804, 0.8096, 0.9154], ["Zn", 0.7089, 0.8786, 0.7228]]}, "structure_after_r2scan": {"lattice_angstrom": [[11.458, 0.132, 0.134], [0.132, 11.401, -0.067], [0.134, -0.067, 11.14]], "sites_fractional": [["O", 0.4004, 0.0765, 0.1863], ["O", 0.046, 0.5903, 0.5076], ["O", 0.3645, 0.6627, 0.1432], ["O", 0.7523, 0.2685, 0.969], ["Hf", 0.1937, 0.0339, 0.6183], ["O", 0.4609, 0.3547, 0.3275], ["O", 0.8328, 0.6043, 0.6142], ["Hf", 0.3735, 0.7578, 0.3016], ["Zn", 0.8374, 0.8514, 0.1969], ["Hf", 0.929, 0.0734, 0.762], ["O", 0.8864, 0.1477, 0.1698], ["Hf", 0.4714, 0.0492, 0.8583], ["Zn", 0.3549, 0.5113, 0.4841], ["O", 0.4949, 0.2234, 0.8258], ["Hf", 0.9221, 0.2153, 0.5107], ["O", 0.0865, 0.3938, 0.2091], ["Hf", 0.9813, 0.515, 0.6837], ["Zn", 0.3976, 0.2937, 0.9615], ["Hf", 0.2498, 0.5754, 0.7361], ["Hf", 0.1347, 0.7534, 0.5053], ["O", 0.8413, 0.4221, 0.7579], ["O", 0.2244, 0.4087, 0.453], ["O", 0.7268, 0.9767, 0.1826], ["O", 0.3167, 0.1247, 0.9493], ["Zn", 0.0099, 0.9484, 0.0188], ["Zn", 0.6181, 0.6999, 0.1191], ["O", 0.2332, 0.6023, 0.923], ["O", 0.9682, 0.3831, 0.5475], ["O", 0.4472, 0.5899, 0.3565], ["O", 0.1068, 0.0872, 0.0264], ["O", 0.3833, 0.706, 0.7912], ["Hf", 0.2631, 0.006, 0.0836], ["O", 0.3109, 0.1002, 0.494], ["Zn", 0.2942, 0.0368, 0.3391], ["Zn", 0.4961, 0.3652, 0.7224], ["O", 0.2439, 0.3498, 0.914], ["Zn", 0.4641, 0.1325, 0.519], ["Zn", 0.5253, 0.9565, 0.13], ["O", 0.4342, 0.8341, 0.4587], ["O", 0.9245, 0.5408, 0.3224], ["O", 0.5373, 0.8161, 0.2291], ["O", 0.5544, 0.2544, 0.5913], ["O", 0.6177, 0.0122, 0.7543], ["O", 0.5632, 0.7773, 0.6633], ["Hf", 0.146, 0.456, 0.043], ["Zn", 0.6221, 0.5715, 0.3827], ["O", 0.5679, 0.1398, 0.3799], ["O", 0.0843, 0.6707, 0.7235], ["O", 0.5842, 0.536, 0.1183], ["O", 0.2925, 0.8945, 0.2327], ["Zn", 0.2366, 0.3285, 0.6089], ["Zn", 0.8617, 0.9319, 0.5156], ["Zn", 0.0483, 0.8416, 0.7596], ["Zn", 0.0641, 0.664, 0.9312], ["O", 0.866, 0.0284, 0.9307], ["Zn", 0.7169, 0.4848, 0.6618], ["O", 0.197, 0.8391, 0.0337], ["O", 0.0207, 0.2578, 0.3633], ["O", 0.1423, 0.4469, 0.6996], ["O", 0.8156, 0.1661, 0.6595], ["Hf", 0.6802, 0.3813, 0.1181], ["Hf", 0.3448, 0.7405, 0.9824], ["O", 0.5012, 0.3364, 0.0865], ["Hf", 0.0424, 0.2148, 0.1818], ["O", 0.7269, 0.7382, 0.8257], ["O", 0.4008, 0.916, 0.9808], ["O", 0.9991, 0.882, 0.1923], ["O", 0.9605, 0.7988, 0.4572], ["O", 0.1604, 0.0919, 0.2398], ["O", 0.0978, 0.0131, 0.7923], ["O", 0.2907, 0.4408, 0.1269], ["O", 0.2255, 0.1934, 0.7074], ["O", 0.3663, 0.4523, 0.6571], ["Hf", 0.1574, 0.1994, 0.8799], ["Hf", 0.5705, 0.6688, 0.8075], ["Hf", 0.6114, 0.325, 0.4208], ["Zn", 0.4883, 0.2098, 0.2194], ["O", 0.9055, 0.0557, 0.4017], ["O", 0.7162, 0.7058, 0.3875], ["Hf", 0.8973, 0.3639, 0.9135], ["Zn", 0.9011, 0.5757, 0.1565], ["O", 0.5247, 0.7154, 0.9727], ["Hf", 0.8725, 0.6523, 0.4508], ["O", 0.0629, 0.6163, 0.1044], ["Hf", 0.7404, 0.0901, 0.3283], ["O", 0.6696, 0.2108, 0.1903], ["O", 0.7912, 0.7145, 0.1111], ["O", 0.2023, 0.8531, 0.6511], ["Hf", 0.4334, 0.4832, 0.1971], ["Zn", 0.6029, 0.8404, 0.4001], ["O", 0.8305, 0.4556, 0.0635], ["Hf", 0.7496, 0.1083, 0.0453], ["O", 0.2903, 0.663, 0.5736], ["O", 0.6215, 0.4691, 0.524], ["Zn", 0.6537, 0.1619, 0.6929], ["O", 0.1511, 0.9325, 0.4558], ["O", 0.5873, 0.4994, 0.7819], ["O", 0.9885, 0.2302, 0.8192], ["O", 0.7693, 0.2421, 0.4262], ["Zn", 0.1256, 0.7567, 0.1849], ["O", 0.0051, 0.5058, 0.888], ["O", 0.3813, 0.9782, 0.7095], ["O", 0.6872, 0.4297, 0.2922], ["Hf", 0.3928, 0.816, 0.6361], ["Zn", 0.0486, 0.9819, 0.3299], ["Hf", 0.0636, 0.4318, 0.3897], ["O", 0.8805, 0.9113, 0.687], ["O", 0.5911, 0.0488, 0.9983], ["O", 0.0313, 0.1045, 0.5963], ["Zn", 0.8279, 0.7549, 0.948], ["O", 0.0467, 0.3054, 0.0154], ["O", 0.2015, 0.7094, 0.3429], ["O", 0.7074, 0.9564, 0.4464], ["O", 0.98, 0.8093, 0.9198], ["Zn", 0.7114, 0.875, 0.722]]}, "run_times": ["r²SCAN and HSE06 on the channel's crystal in our DFT code (4 atoms): 11 s on 16 vCPUs (Intel Xeon).", "melt, quench and vibrations of the glass with PET-MAD, 6 runs (115 atoms): 2,592 to 3,859 s each on 4 vCPUs (AMD EPYC).", "r²SCAN relaxation of the glass in our DFT code, 6 runs (115 atoms): 152 to 586 s each on 16 vCPUs (AMD EPYC, Intel Xeon).", "levels of the glass in our DFT code, once with HSE06 and twice with dielectric-dependent PBE0, 6 runs (115 atoms): 566 to 1,072 s each on 16 vCPUs (AMD EPYC, Intel Xeon).", "melt and quench of the insulator on the channel with PET-MAD, 10 runs (297 atoms): 714 to 2,907 s each on 16 vCPUs (AMD EPYC, Intel Xeon).", "r²SCAN relaxation of the stack in our DFT code, 10 runs (387 atoms): 479 to 3,977 s each on 16 vCPUs (AMD EPYC, Intel Xeon)."]}